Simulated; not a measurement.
{"series": "Ions by the loss of Me from MMe2(tBu), in the gas", "what_changes": "the central atom, M", "about": "These values are gathered from the members' own records, and the series may have further members that aren't given here. A pair of members is compared in the methods that have both. The methods disagree on it if two put it in opposite orders, each by more than any stated margin, and it's otherwise too close to tell if one is within that margin. Signs are counted likewise. A percentage is null where the mean size is within the margin. Agreement between methods doesn't show that they're right.", "quantities": [{"quantity": "the threshold at 0 K of dissociative attachment, with the electron on what is lost, in eV", "methods_and_checks": ["A threshold is the least energy that an electron has to bring for the parts at rest, with no barrier or resonance calculated, and a negative one means that the step gives out energy. Single points in PySCF, in a triple-zeta basis with diffuse functions (quadruple zeta for CCSD(T)), on ωB97X-D3(BJ) structures, with a shared spin–orbit shift and, unless the value is vertical, zero-point energy. A member may never have been made. Each ion has the lowest form that any start reached. Other isomers weren't searched for, and may lie lower. Thresholds of attachment aren't checked against measurements."], "members": [{"member": "e⁻ + BMe2(tBu) → BMe(tBu) + CH3⁻", "ωB97M-V": 4.43, "PBE0-D3(BJ)": 4.35, "r²SCAN-D4": 4.19, "B2GP-PLYP-D3(BJ)": 4.36, "CCSD(T)": 4.33}, {"member": "e⁻ + AlMe2(tBu) → AlMe(tBu) + CH3⁻", "ωB97M-V": 3.56, "PBE0-D3(BJ)": 3.43, "r²SCAN-D4": 3.36, "B2GP-PLYP-D3(BJ)": 3.48, "CCSD(T)": 3.45}, {"member": "e⁻ + GaMe2(tBu) → GaMe(tBu) + CH3⁻", "ωB97M-V": 3.14, "PBE0-D3(BJ)": 3.14, "r²SCAN-D4": 3.05, "B2GP-PLYP-D3(BJ)": 3.17, "CCSD(T)": 3.16}, {"member": "e⁻ + InMe2(tBu) → InMe(tBu) + CH3⁻", "ωB97M-V": 2.62, "PBE0-D3(BJ)": 2.59, "r²SCAN-D4": 2.45, "B2GP-PLYP-D3(BJ)": 2.6, "CCSD(T)": 2.59}, {"member": "e⁻ + SiMe2(tBu) → SiMe(tBu) + CH3⁻", "ωB97M-V": 2.58, "PBE0-D3(BJ)": 2.94, "r²SCAN-D4": 2.97, "B2GP-PLYP-D3(BJ)": 2.78, "CCSD(T)": 2.65}, {"member": "e⁻ + GeMe2(tBu) → GeMe(tBu) + CH3⁻", "ωB97M-V": 2.04, "PBE0-D3(BJ)": 2.26, "r²SCAN-D4": 2.26, "B2GP-PLYP-D3(BJ)": 2.17, "CCSD(T)": 2.09}, {"member": "e⁻ + SnMe2(tBu) → SnMe(tBu) + CH3⁻", "ωB97M-V": 1.7, "PBE0-D3(BJ)": 1.84, "r²SCAN-D4": 1.83, "B2GP-PLYP-D3(BJ)": 1.7, "CCSD(T)": 1.66}, {"member": "e⁻ + PMe2(tBu) → PMe(tBu) + CH3⁻", "ωB97M-V": 3.11, "PBE0-D3(BJ)": 3.1, "r²SCAN-D4": 2.95, "B2GP-PLYP-D3(BJ)": 3.07, "CCSD(T)": 3.06}, {"member": "e⁻ + AsMe2(tBu) → AsMe(tBu) + CH3⁻", "ωB97M-V": 2.7, "PBE0-D3(BJ)": 2.77, "r²SCAN-D4": 2.65, "B2GP-PLYP-D3(BJ)": 2.73, "CCSD(T)": 2.7}, {"member": "e⁻ + SbMe2(tBu) → SbMe(tBu) + CH3⁻", "ωB97M-V": 2.48, "PBE0-D3(BJ)": 2.55, "r²SCAN-D4": 2.43, "B2GP-PLYP-D3(BJ)": 2.51, "CCSD(T)": 2.46}], "agreement": {"margin": 0.05, "all methods": {"on_each_member's_sign": {"agree": 10, "disagree": 0}, "on_each_pair's_order": {"agree": 40, "disagree": 1, "too_close_to_tell": 4}}, "PBE0-D3(BJ) against ωB97M-V": {"on_each_member's_sign": {"agree": 10, "disagree": 0}, "on_each_pair's_order": {"agree": 41, "disagree": 1, "too_close_to_tell": 3}, "mean_difference": 0.061, "mean_absolute_difference_as_percent_of_the_mean_size": 3.9, "mean_absolute_difference_in_changes_between_members_as_percent_of_their_mean_size": 19.1}, "r²SCAN-D4 against ωB97M-V": {"on_each_member's_sign": {"agree": 10, "disagree": 0}, "on_each_pair's_order": {"agree": 40, "disagree": 1, "too_close_to_tell": 4}, "mean_difference": -0.022, "mean_absolute_difference_as_percent_of_the_mean_size": 6.0, "mean_absolute_difference_in_changes_between_members_as_percent_of_their_mean_size": 26.1}, "B2GP-PLYP-D3(BJ) against ωB97M-V": {"on_each_member's_sign": {"agree": 10, "disagree": 0}, "on_each_pair's_order": {"agree": 42, "disagree": 0, "too_close_to_tell": 3}, "mean_difference": 0.021, "mean_absolute_difference_as_percent_of_the_mean_size": 2.2, "mean_absolute_difference_in_changes_between_members_as_percent_of_their_mean_size": 11.1}, "CCSD(T) against ωB97M-V": {"on_each_member's_sign": {"agree": 10, "disagree": 0}, "on_each_pair's_order": {"agree": 42, "disagree": 0, "too_close_to_tell": 3}, "mean_difference": -0.021, "mean_absolute_difference_as_percent_of_the_mean_size": 1.7, "mean_absolute_difference_in_changes_between_members_as_percent_of_their_mean_size": 7.8}}}, {"quantity": "the threshold at 0 K of dissociative ionisation, in eV", "methods_and_checks": ["A threshold is the least energy that an electron has to bring for the parts at rest, with no barrier or resonance calculated, and a negative one means that the step gives out energy. Single points in PySCF, in a triple-zeta basis with diffuse functions (quadruple zeta for CCSD(T)), on ωB97X-D3(BJ) structures, with a shared spin–orbit shift and, unless the value is vertical, zero-point energy. A member may never have been made. Each ion has the lowest form that any start reached. Other isomers weren't searched for, and may lie lower. The check that follows covers only the members that are marked as within it. On 16 measured thresholds of dissociative ionisation (of halomethanes, three hydrides and three carbonyls), ωB97M-V is off by a mean of 0.25 eV (2.1%), which passes the limit of 3% that was set beforehand, as do its trends."], "members": [{"member": "e⁻ + BMe2(tBu) → BMe(tBu)⁺ + CH3 + 2 e⁻", "ωB97M-V": 10.13, "PBE0-D3(BJ)": 10.07, "r²SCAN-D4": 9.91, "B2GP-PLYP-D3(BJ)": 10.04, "CCSD(T)": 10.23}, {"member": "e⁻ + AlMe2(tBu) → AlMe(tBu)⁺ + CH3 + 2 e⁻", "ωB97M-V": 9.48, "PBE0-D3(BJ)": 9.39, "r²SCAN-D4": 9.34, "B2GP-PLYP-D3(BJ)": 9.38, "CCSD(T)": 9.54}, {"member": "e⁻ + GaMe2(tBu) → GaMe(tBu)⁺ + CH3 + 2 e⁻", "ωB97M-V": 8.92, "PBE0-D3(BJ)": 8.79, "r²SCAN-D4": 8.73, "B2GP-PLYP-D3(BJ)": 8.82, "CCSD(T)": 9.0}, {"member": "e⁻ + InMe2(tBu) → InMe(tBu)⁺ + CH3 + 2 e⁻", "ωB97M-V": 8.34, "PBE0-D3(BJ)": 8.16, "r²SCAN-D4": 8.04, "B2GP-PLYP-D3(BJ)": 8.17, "CCSD(T)": 8.32}, {"member": "e⁻ + SiMe2(tBu) → SiMe(tBu)⁺ + CH3 + 2 e⁻", "ωB97M-V": 10.04, "PBE0-D3(BJ)": 10.03, "r²SCAN-D4": 9.92, "B2GP-PLYP-D3(BJ)": 10.06, "CCSD(T)": 10.22}, {"member": "e⁻ + GeMe2(tBu) → GeMe(tBu)⁺ + CH3 + 2 e⁻", "ωB97M-V": 9.49, "PBE0-D3(BJ)": 9.43, "r²SCAN-D4": 9.34, "B2GP-PLYP-D3(BJ)": 9.48, "CCSD(T)": 9.67}, {"member": "e⁻ + SnMe2(tBu) → SnMe(tBu)⁺ + CH3 + 2 e⁻", "ωB97M-V": 8.9, "PBE0-D3(BJ)": 8.74, "r²SCAN-D4": 8.62, "B2GP-PLYP-D3(BJ)": 8.78, "CCSD(T)": 8.99}, {"member": "e⁻ + PMe2(tBu) → PMe(tBu)⁺ + CH3 + 2 e⁻", "ωB97M-V": 10.33, "PBE0-D3(BJ)": 10.27, "r²SCAN-D4": 10.15, "B2GP-PLYP-D3(BJ)": 10.34, "CCSD(T)": 10.48}, {"member": "e⁻ + AsMe2(tBu) → AsMe(tBu)⁺ + CH3 + 2 e⁻", "ωB97M-V": 10.03, "PBE0-D3(BJ)": 9.95, "r²SCAN-D4": 9.86, "B2GP-PLYP-D3(BJ)": 10.02, "CCSD(T)": 10.16}, {"member": "e⁻ + SbMe2(tBu) → SbMe(tBu)⁺ + CH3 + 2 e⁻", "ωB97M-V": 9.7, "PBE0-D3(BJ)": 9.61, "r²SCAN-D4": 9.5, "B2GP-PLYP-D3(BJ)": 9.64, "CCSD(T)": 9.74}], "agreement": {"margin": 0.05, "all methods": {"on_each_member's_sign": {"agree": 10, "disagree": 0}, "on_each_pair's_order": {"agree": 40, "disagree": 0, "too_close_to_tell": 5}}, "PBE0-D3(BJ) against ωB97M-V": {"on_each_member's_sign": {"agree": 10, "disagree": 0}, "on_each_pair's_order": {"agree": 41, "disagree": 0, "too_close_to_tell": 4}, "mean_difference": -0.092, "mean_absolute_difference_as_percent_of_the_mean_size": 1.0, "mean_absolute_difference_in_changes_between_members_as_percent_of_their_mean_size": 7.9}, "r²SCAN-D4 against ωB97M-V": {"on_each_member's_sign": {"agree": 10, "disagree": 0}, "on_each_pair's_order": {"agree": 40, "disagree": 0, "too_close_to_tell": 5}, "mean_difference": -0.195, "mean_absolute_difference_as_percent_of_the_mean_size": 2.0, "mean_absolute_difference_in_changes_between_members_as_percent_of_their_mean_size": 9.0}, "B2GP-PLYP-D3(BJ) against ωB97M-V": {"on_each_member's_sign": {"agree": 10, "disagree": 0}, "on_each_pair's_order": {"agree": 40, "disagree": 0, "too_close_to_tell": 5}, "mean_difference": -0.063, "mean_absolute_difference_as_percent_of_the_mean_size": 0.7, "mean_absolute_difference_in_changes_between_members_as_percent_of_their_mean_size": 9.9}, "CCSD(T) against ωB97M-V": {"on_each_member's_sign": {"agree": 10, "disagree": 0}, "on_each_pair's_order": {"agree": 41, "disagree": 0, "too_close_to_tell": 4}, "mean_difference": 0.099, "mean_absolute_difference_as_percent_of_the_mean_size": 1.1, "mean_absolute_difference_in_changes_between_members_as_percent_of_their_mean_size": 10.0}}}, {"quantity": "the threshold at 0 K of dissociative attachment, with the electron on what remains, in eV", "methods_and_checks": ["A threshold is the least energy that an electron has to bring for the parts at rest, with no barrier or resonance calculated, and a negative one means that the step gives out energy. Single points in PySCF, in a triple-zeta basis with diffuse functions (quadruple zeta for CCSD(T)), on ωB97X-D3(BJ) structures, with a shared spin–orbit shift and, unless the value is vertical, zero-point energy. A member may never have been made. Each ion has the lowest form that any start reached. Other isomers weren't searched for, and may lie lower. Thresholds of attachment aren't checked against measurements."], "members": [{"member": "e⁻ + BMe2(tBu) → BMe(tBu)⁻ + CH3", "ωB97M-V": 4.35, "PBE0-D3(BJ)": 4.34, "r²SCAN-D4": 4.14, "B2GP-PLYP-D3(BJ)": 4.31, "CCSD(T)": 4.17}, {"member": "e⁻ + AlMe2(tBu) → AlMe(tBu)⁻ + CH3", "ωB97M-V": 2.53, "PBE0-D3(BJ)": 2.44, "r²SCAN-D4": 2.34, "B2GP-PLYP-D3(BJ)": 2.47, "CCSD(T)": 2.37}, {"member": "e⁻ + GaMe2(tBu) → GaMe(tBu)⁻ + CH3", "ωB97M-V": 2.07, "PBE0-D3(BJ)": 2.06, "r²SCAN-D4": 1.89, "B2GP-PLYP-D3(BJ)": 2.06, "CCSD(T)": 2.02}, {"member": "e⁻ + InMe2(tBu) → InMe(tBu)⁻ + CH3", "ωB97M-V": 1.32, "PBE0-D3(BJ)": 1.26, "r²SCAN-D4": 1.05, "B2GP-PLYP-D3(BJ)": 1.21, "CCSD(T)": 1.21}, {"member": "e⁻ + SiMe2(tBu) → SiMe(tBu)⁻ + CH3", "ωB97M-V": 2.11, "PBE0-D3(BJ)": 2.13, "r²SCAN-D4": 1.98, "B2GP-PLYP-D3(BJ)": 2.13, "CCSD(T)": 2.04}, {"member": "e⁻ + GeMe2(tBu) → GeMe(tBu)⁻ + CH3", "ωB97M-V": 1.43, "PBE0-D3(BJ)": 1.42, "r²SCAN-D4": 1.23, "B2GP-PLYP-D3(BJ)": 1.42, "CCSD(T)": 1.4}, {"member": "e⁻ + SnMe2(tBu) → SnMe(tBu)⁻ + CH3", "ωB97M-V": 0.86, "PBE0-D3(BJ)": 0.81, "r²SCAN-D4": 0.63, "B2GP-PLYP-D3(BJ)": 0.77, "CCSD(T)": 0.77}, {"member": "e⁻ + PMe2(tBu) → PMe(tBu)⁻ + CH3", "ωB97M-V": 2.35, "PBE0-D3(BJ)": 2.35, "r²SCAN-D4": 2.13, "B2GP-PLYP-D3(BJ)": 2.3, "CCSD(T)": 2.26}, {"member": "e⁻ + AsMe2(tBu) → AsMe(tBu)⁻ + CH3", "ωB97M-V": 1.92, "PBE0-D3(BJ)": 1.94, "r²SCAN-D4": 1.74, "B2GP-PLYP-D3(BJ)": 1.89, "CCSD(T)": 1.84}, {"member": "e⁻ + SbMe2(tBu) → SbMe(tBu)⁻ + CH3", "ωB97M-V": 1.52, "PBE0-D3(BJ)": 1.53, "r²SCAN-D4": 1.36, "B2GP-PLYP-D3(BJ)": 1.5, "CCSD(T)": 1.44}], "agreement": {"margin": 0.05, "all methods": {"on_each_member's_sign": {"agree": 10, "disagree": 0}, "on_each_pair's_order": {"agree": 43, "disagree": 0, "too_close_to_tell": 2}}, "PBE0-D3(BJ) against ωB97M-V": {"on_each_member's_sign": {"agree": 10, "disagree": 0}, "on_each_pair's_order": {"agree": 44, "disagree": 0, "too_close_to_tell": 1}, "mean_difference": -0.018, "mean_absolute_difference_as_percent_of_the_mean_size": 1.4, "mean_absolute_difference_in_changes_between_members_as_percent_of_their_mean_size": 4.1}, "r²SCAN-D4 against ωB97M-V": {"on_each_member's_sign": {"agree": 10, "disagree": 0}, "on_each_pair's_order": {"agree": 44, "disagree": 0, "too_close_to_tell": 1}, "mean_difference": -0.197, "mean_absolute_difference_as_percent_of_the_mean_size": 9.6, "mean_absolute_difference_in_changes_between_members_as_percent_of_their_mean_size": 4.4}, "B2GP-PLYP-D3(BJ) against ωB97M-V": {"on_each_member's_sign": {"agree": 10, "disagree": 0}, "on_each_pair's_order": {"agree": 44, "disagree": 0, "too_close_to_tell": 1}, "mean_difference": -0.04, "mean_absolute_difference_as_percent_of_the_mean_size": 2.2, "mean_absolute_difference_in_changes_between_members_as_percent_of_their_mean_size": 4.5}, "CCSD(T) against ωB97M-V": {"on_each_member's_sign": {"agree": 10, "disagree": 0}, "on_each_pair's_order": {"agree": 43, "disagree": 0, "too_close_to_tell": 2}, "mean_difference": -0.094, "mean_absolute_difference_as_percent_of_the_mean_size": 4.6, "mean_absolute_difference_in_changes_between_members_as_percent_of_their_mean_size": 5.1}}}]}